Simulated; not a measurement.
{"formula": "InGa2N3", "space_group": "Cc", "property": "band gap under pressure", "method": {"name": "r²SCAN, from cells of slightly less and more volume with the shape and atoms relaxed, at 0 K", "program": "dft", "known_error": "In our tests of r²SCAN on nine mostly stiff crystals without moments, the gap's dE/d ln V was on average 1.0 eV from the measured one and its dE/dP 7 meV per GPa, though a soft crystal's error per GPa can be many times that."}, "notes": ["The remaining notes are on the crystal's structure and ground state.", "The gap in r²SCAN is typically 20 to 30% too narrow, by our tests."], "structure": {"cell": {"a": 5.701, "b": 9.916, "c": 5.679, "beta": 109.04}, "sites": [["In", "4a", 0, 0.0869, 0], ["Ga", "4a", 0.0009, 0.4173, 0.9982], ["Ga", "4a", 0.4985, 0.2455, 0.9978], ["N", "4a", 0.359, 0.4033, 0.1035], ["N", "4a", 0.3635, 0.2354, 0.6303], ["N", "4a", 0.3991, 0.0815, 0.1325]], "relaxed_in": "r²SCAN", "starting_structure": "a calculated one from the Alexandria database"}, "values": {"gap_slope_with_pressure_meV_per_GPa": 28.5, "gap_slope_with_log_volume_eV": -4.98, "least_direct_gap_slope_with_log_volume_eV": -4.98, "hydrostatic_bulk_modulus_GPa": 175}, "ground_state": {"method": "r²SCAN", "program": "dft", "energy_above_hull_meV_per_atom": 37, "band_gap_eV": 1.16, "magnetic_order": "none"}, "notes_on_the_results": {"notes": ["With 2% less and more volume (steps of 0.02 in ln V), and the shape and atoms relaxed, the pressure changes by +3.65 and −3.34 GPa, which is a bulk modulus of 175 GPa. Each 1% of volume changes a by 0.33%, b by 0.32% and c by 0.35%, and the angles too.", "The r²SCAN gap changes by +99 meV when squeezed and by −100 meV when stretched, so dE/d ln V is −4.98 eV and dE/dP is 28.5 meV per GPa.", "The gap stays direct, so the least direct gap has nearly the same slope.", "The remaining notes are on the crystal's structure and ground state.", "Another structure of this formula, one from the Materials Project in space group Cmc2_1, lies 25 meV per atom below the crystal."]}, "run_times": {"this_property": ["r²SCAN relaxation in a fixed cell, 7 runs (12 atoms, 294 k-points): from 10 s (1 step) to 30 s (4 steps) on 16 vCPUs (AMD EPYC), summing to 2.2 min.", "r²SCAN single point with band energies, 3 runs (12 atoms, 4×4×4 k-mesh, bands at 75 k-points): 20 s each on 4 vCPUs (AMD EPYC), summing to 60 s.", "Together these used 40 vCPU-minutes."]}}